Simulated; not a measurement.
{"formula": "K4CoMo4O15", "space_group": "P-1", "property": "magnetic ground state among collinear orders", "method": {"name": "r²SCAN+U (U = 2.3 eV on Co and 2.7 eV on Mo)", "program": "dft", "known_error": "On oxides and halides with a U in our tests, it told rightly whether a magnet has a net moment or is an antiferromagnet in 158 of 184, missed measured ordered moments by 0.3 μB on average, and gave an order to 10 of 11 that really have none. Its competing phases and elements may have used any of our builds. Put on one zero, their energies agreed within 0.13 meV per atom in nine of ten, but about one magnetic run in fifty ended in another state."}, "notes": ["The moments are spins alone, and a site's is that within a sphere whose radius is about 0.4 of its atom's shortest bond.", "The crystal's structure is within 0.1 Å of space group P-3.", "In our tests on oxides, the gap in r²SCAN with a U missed measured ones by 0.5 eV on average, and was about as often too wide as too narrow.", "With a U, an order of the d orbitals can distort a crystal far more than it really does."], "caution": "Some of these results are doubtful; see the notes after them.", "values": {"magnetic_order": "antiferromagnetic", "kind_of_order_is_decided_in_this_method": true, "net_moment_μB_per_formula_unit": 0.0, "site_moments_μB": {"Co": [2.62, -2.62]}, "list_of_orders": [{"order": "spins opposed in all of the Co–Co pairs at 5.93 Å, all at 5.98 Å and all at 8.16 Å", "energy_meV_per_magnetic_atom": -0.7}, {"order": "the ground state's order (spins opposed in all of the Co–Co pairs at 5.93 Å, all at 5.98 Å and none at 8.16 Å)", "energy_meV_per_magnetic_atom": -0.7}, {"order": "spins opposed in all of the Co–Co pairs at 5.93 Å, half at 5.98 Å and none at 8.16 Å", "energy_meV_per_magnetic_atom": -0.6}, {"order": "spins opposed in all of the Co–Co pairs at 5.93 Å, half at 5.98 Å and all at 8.16 Å", "energy_meV_per_magnetic_atom": -0.6}, {"order": "parallel spins", "energy_meV_per_magnetic_atom": 0}]}, "structure": {"cell": {"a": 8.163, "b": 10.295, "c": 10.299, "alpha": 119.96, "beta": 90.04, "gamma": 90}, "sites": [["K", "1a", 0, 0, 0], ["K", "1d", 0.5, 0, 0], ["K", "2i", 0.1381, 0.0926, 0.6973], ["K", "2i", 0.139, 0.3033, 0.3962], ["K", "2i", 0.1388, 0.6047, 0.9075], ["Co", "2i", 0.4717, 0.3316, 0.6663], ["Mo", "2i", 0.1457, 0.6665, 0.3335], ["Mo", "2i", 0.3645, 0.3411, 0.014], ["Mo", "2i", 0.3643, 0.9862, 0.3262], ["Mo", "2i", 0.3652, 0.6741, 0.6604], ["O", "2i", 0.054, 0.5197, 0.3454], ["O", "2i", 0.0539, 0.6547, 0.175], ["O", "2i", 0.0539, 0.825, 0.48], ["O", "2i", 0.2104, 0.2186, 0.0056], ["O", "2i", 0.2114, 0.7887, 0.7828], ["O", "2i", 0.2106, 0.994, 0.2114], ["O", "2i", 0.3406, 0.1476, 0.5084], ["O", "2i", 0.341, 0.3628, 0.8531], ["O", "2i", 0.342, 0.4919, 0.6391], ["O", "2i", 0.3442, 0.8146, 0.3352], ["O", "2i", 0.3448, 0.5215, 0.1857], ["O", "2i", 0.3448, 0.666, 0.48], ["O", "2i", 0.4402, 0.2606, 0.27], ["O", "2i", 0.441, 0.0096, 0.7386], ["O", "2i", 0.4413, 0.7292, 0.9909]], "relaxed_in": "r²SCAN+U (U = 2.3 eV on Co and 2.7 eV on Mo)", "starting_structure": "a measured one from the Crystallography Open Database"}, "ground_state": {"method": "r²SCAN+U", "program": "dft", "energy_above_hull_meV_per_atom": 0}, "notes_on_the_results": {"notes": ["By their coarse meshes of k-points, the list's energies can be several meV off.", "The lowest orders that were compared lie within 1 meV per magnetic atom of each other, so in this method the crystal would order only below about 10 K, if at all, unless other pairs of spins couple more strongly.", "The crystal's relaxation began in space group P-3 with 48 atoms in the primitive cell, and didn't keep that symmetry.", "Spins are opposed in all of the Co–Co pairs at 5.93 Å and in all at 5.98 Å. The spins form alternating (010) layers, 3.0 to 5.9 Å apart.", "This is the lowest state found from 17 collinear starts. The list's distances and energies, per Co, are from rougher runs with fewer k-points, on the structure relaxed from parallel spins. With the full k-points, and relaxed only where that promised a gain, this state lies 0.7 meV per Co below parallel spins. Relaxing this order promised next to no gain, so its structure is the one to which the parallel start relaxed. The list leaves out further states, from −0.5 up.", "The electrons with a U may settle in several states, and this is the lowest that a search found in this cell. The orbitals with a U have less symmetry than the starting structure, and the atoms were free to follow. A run that starts from free atoms' orbitals, with high parallel spins, ends instead in a metal. That lies 38 meV per atom above the lowest state that a search of the orbitals finds, with both on a starting guess that a learned potential had relaxed and DFT hadn't."]}}